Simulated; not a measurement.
{"formula": "Sr2PbI6", "space_group": "C2/m", "property": "relaxed structure and formation energy", "method": {"name": "r²SCAN+rVV10", "program": "dft", "known_error": "On layered crystals in our tests, it missed measured formation enthalpies by 0.08 eV per atom and volumes by 1.9% on average. Its competing phases and elements may have used any of our builds. Put on one zero, their energies agreed within 0.13 meV per atom in nine of ten, but about one magnetic run in fifty ended in another state."}, "notes": ["A learned potential took the relaxation's first steps, and DFT finished it. No distortion of lower symmetry was looked for, except any that an order of spins or orbitals brings, so the crystal may be unstable against one.", "The values with spin–orbit coupling rest on a further run, with no atom moved. All the others leave it out. In our tests on four compounds of Pb, formation energies lay 0.12 eV per atom below measured enthalpies on average without the coupling, and 0.03 below with it.", "The hull is built from a list of measured and predicted phases of these elements, in the same method. Most of those were relaxed by a learned potential and then loosely by DFT, which in a few left the potential's cell as it was.", "Without spin–orbit coupling, which lowers free atoms of Tl, Pb, Bi and Po, the cohesive energy is too high.", "A label such as I1 counts that element's sites, in the structure's order.", "The formation energy is relative to fcc Sr (ferromagnetic in r²SCAN+rVV10, unlike the real metal; the moments lower that metal by about 8 meV per Sr atom), fcc Pb and solid I₂.", "Our list of phases has no other structure of this formula, so none was compared.", "Without spin–orbit coupling, the gap in r²SCAN+rVV10 of a halide of Tl or Pb is typically about 10% too narrow.", "With spin–orbit coupling a gap in r²SCAN+rVV10 is usually too narrow, so it needn't be nearer the real one than the gap without."], "values": {"formation_energy_eV_per_atom": -1.53, "energy_above_hull_meV_per_atom": 10, "cohesive_energy_eV_per_atom": 3.28, "band_gap_eV": 3.23, "gap_is_direct": false, "least_direct_gap_eV": 3.34, "density_g_per_cm3": 4.74, "volume_Å3_per_atom": 44.49, "magnetic_order": "none", "formation_energy_with_spin_orbit_eV_per_atom": -1.488, "band_gap_with_spin_orbit_eV": 2.58, "least_direct_gap_with_spin_orbit_eV": 2.65, "dimensions_of_bonding": 2, "is_polar": false, "nearest_neighbours_Å": {"Pb–I": 3.24, "Sr–I": 3.27}, "neighbours": {"Sr": "6 I (4 at 3.27 and 2 at 3.28 Å) [SrI₆ octahedron]", "Pb": "6 I (2 at 3.24 and 4 at 3.25 Å) [PbI₆ octahedron]", "I1": "1 Pb at 3.24 Å and 2 Sr at 3.27 Å", "I2": "3 Sr (2 at 3.27 and 1 at 3.28 Å)", "I3": "2 Pb at 3.25 Å and 1 Sr at 3.28 Å"}, "lowest_mixture_of_other_formulas": [{"formula": "SrI2", "space_group": "Pnma", "share_of_atoms": 0.667, "formation_energy_eV_per_atom": -1.944, "structure_is_from": "the Materials Project"}, {"formula": "PbI2", "space_group": "P6_3mc", "share_of_atoms": 0.333, "formation_energy_eV_per_atom": -0.732, "structure_is_from": "the Materials Project"}], "energy_above_that_mixture_meV_per_atom": 10}, "structure": {"cell": {"a": 19.457, "b": 4.696, "c": 8.848, "beta": 97.9}, "sites": [["Sr", "4i", 0.3339, 0, 0.6708], ["Pb", "2a", 0, 0, 0], ["I", "4i", 0.1676, 0, 0.0717], ["I", "4i", 0.1642, 0, 0.5865], ["I", "4i", 0.5036, 0, 0.7472]], "relaxed_in": "r²SCAN+rVV10", "before_relaxation": {"source": "a calculated one from the Alexandria database", "space_group": "C2/m", "cell": {"a": 20.568, "b": 4.773, "c": 9.413, "beta": 101.83}, "sites": [["Sr", "4i", 0.3341, 0, 0.6693], ["Pb", "2a", 0, 0, 0], ["I", "4i", 0.1624, 0, 0.0857], ["I", "4i", 0.1695, 0, 0.5755], ["I", "4i", 0.4988, 0, 0.7596]]}}, "notes_on_the_results": {"notes": ["Through its 6 I, Sr shares edges with 4 Sr and 2 Pb. Through its 6 I, Pb shares edges with 4 Sr and 2 Pb.", "The strongest bonds, judged by their lengths, form layers, and the shortest contact between those is I–I at 4.29 Å.", "No moments survive from a start with parallel spins.", "The band gap is indirect, from a point near k = (1, 0.19, −0.5) to the zone-boundary point k = (1, 0, −0.5). At their nearest, the two edges' k-points lie 0.25 Å⁻¹ apart. The least direct gap lies at the zone-boundary point k = (1, 0, −0.5). Here k is in the reciprocal axes of the conventional cell."]}, "run_times": {"relaxation_and_ground_state": ["The learned potential PET-MAD, first guess at the structure, which DFT may not use (9 atoms): 14 s on 4 vCPUs (AMD EPYC).", "r²SCAN+rVV10 single point, 2 runs (9 atoms, 25 k-points): 7 s and 36 s (spin-polarised) on 4 vCPUs (Intel Xeon).", "r²SCAN+rVV10 relaxation, 2 runs (9 atoms): 6 s (25 k-points, 7 steps) and 7 s (135 k-points, 2 steps) on 16 vCPUs (AMD EPYC).", "r²SCAN+rVV10 single point with band energies, 2 runs (9 atoms, 25 k-points): 4 s (bands at 41 k-points) and 8 s (bands at 80 k-points) on 16 vCPUs (AMD EPYC).", "r²SCAN+rVV10 single point with band energies (9 atoms, 25 k-points, bands at 17 k-points): 17 s on 4 vCPUs (Intel Xeon).", "r²SCAN+rVV10+SOC single point with band energies, 2 runs (9 atoms, 25 k-points): 16 s (bands at 12 k-points) and 17 s (with a search for the band edges over many further k-points) on 16 vCPUs (Intel Xeon).", "Together these used 20 vCPU-minutes."]}}